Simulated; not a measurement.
{"formula": "LiIn4Cl5", "space_group": "I4/m", "property": "band gap", "method": {"name": "HSE06, without phonons or spin–orbit coupling, but for the values that name the coupling", "program": "dft", "known_error": "In our tests on 31 oxides and halides of Zn, Cd, Ga, In, Ge, Sn or Sb, HSE06's gap was nearly always narrower than the measured one, by 0.55 eV on average."}, "notes": ["HSE06's band edges were sought on its k-mesh, at points where the ground state's bands lie at or near their edges, and where its own levels pointed to a narrower gap. So a place that symmetry doesn't fix is usually taken from those bands, and is only rough.", "Coordinates of k are in the reciprocal axes of the conventional cell."], "values": {"band_gap_eV": 2.39, "gap_type": "indirect", "valence_top_at": "near k = (0.34, 0.09, 0)", "conduction_bottom_at": "Γ", "least_direct_gap_eV": 2.43, "least_direct_gap_at": "Γ", "band_gap_with_spin_orbit_eV": 2.37}, "structure": {"cell": {"a": 10.171, "c": 5.045}, "sites": [["Li", "2a", 0, 0, 0], ["In", "8h", 0.2019, 0.4382, 0], ["Cl", "2b", 0, 0, 0.5], ["Cl", "8h", 0.1586, 0.8147, 0]], "relaxed_in": "r²SCAN+rVV10", "starting_structure": "a calculated one from the Alexandria database"}, "ground_state": {"method": "r²SCAN+rVV10", "program": "dft", "energy_above_hull_meV_per_atom": 31, "band_gap_eV": 2.05, "magnetic_order": "none"}, "notes_on_the_results": {"notes": ["At their nearest, the two edges' k-points lie 0.22 Å⁻¹ apart.", "The gap with spin–orbit coupling is HSE06's, less the 0.02 eV that the coupling takes from the gap in r²SCAN on this structure.", "The remaining notes are on the crystal's structure and ground state.", "The crystal's relaxation began in space group I4 with 10 atoms in the primitive cell, and ended within 0.03 Å of the higher symmetry of space group I4/m."]}, "run_times": {"this_property": ["HSE06 single point with band energies (10 atoms, 45 k-points, bands at 6 k-points): 17 s on 16 vCPUs (Intel Xeon).", "r²SCAN single point, 2 runs (10 atoms): 10 s (45 k-points) and 18 s (160 k-points) on 4 vCPUs (Intel Xeon).", "r²SCAN single point with band energies, 2 runs (10 atoms, 45 k-points): 10 s (bands at 4 k-points) and 11 s (bands at 34 k-points) on 4 vCPUs (Intel Xeon).", "r²SCAN+SOC single point with band energies (10 atoms, 45 k-points, with a search for the band edges over many further k-points): 6 s on 16 vCPUs (AMD EPYC).", "Together these used 9.4 vCPU-minutes.", "Of these, the runs added for a study of the band edges with spin–orbit coupling (methods run: r²SCAN, r²SCAN+SOC) used 4.9 vCPU-minutes.", "A calculation may also rest on runs that weren't added for it."]}}